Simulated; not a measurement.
{"formula": "C9H4S4", "space_group": "C2/c", "property": "effective masses", "method": {"name": "r²SCAN+rVV10 without spin–orbit coupling or phonons, as the bare bands' conductivity masses, averaged over each edge's carriers at 300 K", "program": "The DFT code and BoltzTraP2 26.3.1"}, "notes": ["A carrier's mass is the harmonic mean over directions.", "The distance to the next band is the least at one k-point, among the states within 0.1 eV of the edge.", "A density-of-states mass gives the effective density of states at 300 K, and can lie under the conductivity mass where a band isn't parabolic.", "Values are capped at 50 mₑ. A heavier mass is only rough, and the interpolation's noise can make it far too light.", "Coordinates of k are in the reciprocal axes of the conventional cell.", "The remaining notes are on the crystal's structure and ground state.", "In a crystal of molecules, the gap in r²SCAN+rVV10 was typically 35 to 45% narrower than by G₀W₀ in our tests."], "caution": "Some of these results are doubtful; see the notes after them.", "values": {"electron_mass_mₑ": 5.2, "electron_masses_by_direction_mₑ": {"along b": 2.4, "along c": 7.0, "normal to the bc plane": "over 50"}, "electron_density_of_states_mass_mₑ": 4.6, "effective_density_of_conduction_states_at_300_K_per_cm3": 2.5e+20, "conduction_bottom_at": "near k = (0, 0.51, 0)", "distance_to_the_next_conduction_band_eV": 0.0, "hole_mass_mₑ": 17, "hole_masses_by_direction_mₑ": {"along b": 8.4, "along [101]": 25, "at 4° from [10−1]": "over 50"}, "hole_density_of_states_mass_mₑ": 10, "effective_density_of_valence_states_at_300_K_per_cm3": 8e+20, "valence_top_at": "near k = (0, 0.51, 0)", "distance_to_the_next_valence_band_eV": 0.0}, "structure": {"cell": {"a": 22.741, "b": 3.93, "c": 20.86, "beta": 104.09}, "sites": [["C", "8f", 0.0338, 0.1541, 0.4414], ["C", "8f", 0.0414, -0.0099, 0.3853], ["C", "8f", 0.0833, 0.2179, 0.4947], ["C", "8f", 0.0995, 0.1123, 0.8821], ["C", "8f", 0.1196, 0.2847, 0.8309], ["C", "8f", 0.1416, 0.1245, 0.4923], ["C", "8f", 0.1433, 0.4182, 0.2283], ["C", "8f", 0.1494, 0.04, 0.9359], ["C", "8f", 0.1811, 0.3346, 0.8455], ["H", "8f", 0.0112, 0.2323, 0.0562], ["H", "8f", 0.0026, 0.0596, 0.8444], ["H", "8f", 0.0767, 0.3436, 0.5387], ["H", "8f", 0.1798, 0.18, 0.5334], ["S", "8f", 0.0807, 0.4338, 0.7543], ["S", "8f", 0.1388, 0.25, 0.1548], ["S", "8f", 0.2115, 0.4679, 0.2877], ["S", "8f", 0.2183, 0.1766, 0.9217]], "relaxed_in": "r²SCAN+rVV10", "starting_structure": "a measured one from the Crystallography Open Database"}, "ground_state": {"method": "r²SCAN+rVV10", "program": "dft", "energy_above_hull_meV_per_atom": 206, "magnetic_order": "none"}, "notes_on_the_results": {"notes": ["Electrons, whose edge lies at a point near k = (0, 0.51, 0): 2.35 mₑ along b, 7.01 along c and 280 normal to the bc plane, with a harmonic mean of 5.24. Their density-of-states mass, with all bands and valleys, is 4.60 mₑ. At the edge's own wavevector, the next band lies 0.07 eV higher. Among the states within 0.1 eV of the edge, that vertical distance falls to zero.", "Holes, whose edge lies at a point near k = (0, 0.51, 0): 8.39 mₑ along b, 25.4 along [101] and 55 at 4° from [10−1], with a harmonic mean of 17.0. Their density-of-states mass, with all bands and valleys, is 10.0 mₑ. At the edge's own wavevector, the next band lies 0.04 eV lower. Among the states within 0.1 eV of the edge, that vertical distance falls to zero.", "A check of the slopes at some points suggests that the interpolation makes the holes about 10% too heavy."], "on_the_method": {"known_error": "We have no test on crystals of molecules or on bands as narrow as its electrons' and holes', whose masses depend strongly on the functional, and whose real carriers often hop as small polarons."}}, "run_times": {"this_property": ["r²SCAN+rVV10 single point with band energies, 5 runs (68 atoms, 12 k-points): from 5 s (bands at 1 k-point) to 2.7 min (bands at 320 k-points) on 16 vCPUs, summing to 5.9 min.", "BoltzTraP2, band interpolation and Boltzmann transport (68 atoms, 8 bands, 55 irreducible k-points): 3 s on 4 vCPUs (AMD EPYC).", "Together these used 95 vCPU-minutes."]}}